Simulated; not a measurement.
{"formula": "Ti4WIr3", "space_group": "I4/mmm", "property": "electron–phonon coupling and superconductivity", "method": {"name": "Harmonic phonons and their coupling to the electrons by linear response in PBEsol, with spin–orbit coupling, and then the isotropic Eliashberg equations, with an assumed μ* of 0.13, the conventional value (arXiv:cond-mat/9604124), which we take at the phonons' root mean square energy", "program": "dft", "known_error": "In our tests on 11 heavy superconductors it gave 0.4 to 3.4 times the measured transition temperatures, and typically 0.8 times."}, "notes": ["The mesh of phonons stands for a supercell 11 Å wide. The electrons' smearing of 0.4 eV, with which the phonons were calculated, can hide a weak charge-density wave. For the sums over the Fermi surface, the phonons and their coupling were interpolated onto a much denser mesh.", "Our own script gets the gap at 0 K, which is Δ and not 2Δ, from the isotropic transition by Mitrović's fit, the coherence length from that gap, and the penetration depth from λ and the plasma energy, as means over directions for a crystal without defects.", "It's in PBEsol since we don't run r²SCAN's linear response with spin–orbit coupling."], "caution": "Some of these results are doubtful; see the notes after them.", "values": {"electron_phonon_coupling_lambda": 0.45, "lambda_by_the_element_that_moves": {"Ti": 0.13, "W": 0.03, "Ir": 0.29}, "three_lowest_branches_share_of_lambda_percent": 37, "most_strongly_coupled_share_of_the_zone_that_gives_half_of_lambda_percent": 37, "superconducting_temperature_K": 0.6, "superconducting_temperature_at_other_mu_star_K": {"0.10": 1.2, "0.16": 0.26}, "superconducting_temperature_anisotropic_K": 0.74, "superconducting_temperature_by_mcmillans_formula_K": 0.71, "superconducting_temperature_by_allen_and_dynes_formula_K": 0.72, "superconducting_gap_meV": 0.091, "london_penetration_depth_nm": 68, "coherence_length_nm": 550, "sommerfeld_coefficient_with_phonon_enhancement_mJ_per_K2_per_mol_of_formula_units": 16, "states_of_both_spins_at_fermi_level_per_eV_per_atom": 0.59, "plasma_energy_eV": 3.5, "root_mean_square_fermi_speed_1e6_m_per_s": 0.34, "coupling_weighted_logarithmic_mean_phonon_energy_meV": 15, "coupling_weighted_root_mean_square_phonon_energy_meV": 20, "lambda_times_mean_square_phonon_energy_meV2": 180, "phonon_energy_below_which_half_of_lambda_lies_meV": 13, "highest_phonon_energy_meV": 43}, "structure": {"cell": {"a": 4.414, "c": 12.306}, "sites": [["Ti", "8g", 0, 0.5, 0.1243], ["W", "2a", 0, 0, 0], ["Ir", "2b", 0, 0, 0.5], ["Ir", "4e", 0, 0, 0.2524]], "relaxed_in": "r²SCAN", "starting_structure": "a calculated one from the Alexandria database"}, "ground_state": {"method": "r²SCAN", "program": "dft", "energy_above_hull_meV_per_atom": 0, "magnetic_order": "none"}, "notes_on_the_results": {"notes": ["The values aren't for the structure given, but for the one to which it relaxes again in PBEsol without spin–orbit coupling, where its volume is 1.9% smaller.", "The density of states is averaged over much less than 0.1 eV, and a mean over that range differs from it.", "The anisotropic transition temperature is from equations that let the gap vary over the Fermi surface, and follow the density of states away from the Fermi level. At a quarter of that temperature, the middle 90% of the states at the Fermi level have gaps of 0.078 to 0.142 meV, a spread of 60% of their mean. With a transition under 1 K, that spread is unsure, and isn't among the values.", "With an eighth of the points on the mesh for the Fermi surface, λ comes out 4% higher, and the transition 0.1 K higher. The density of states on the mesh for the Fermi surface is 4% above the converged one, so λ is probably about as much too high. The figure that is given for the states at the Fermi level is the converged one, and not the mesh's. The phonons' own mesh wasn't refined. The phonons were calculated directly at none of the wavevectors that would double the primitive cell, so an instability there could be missed."]}, "run_times": {"this_property": ["PBEsol single point, 2 runs (8 atoms): 3 s (75 k-points) and 10 s (800 k-points) on 4 vCPUs.", "PBEsol relaxation (8 atoms, 288 k-points, 7 steps): 23 s on 4 vCPUs (Intel Xeon Platinum 8259CL).", "PBEsol+SOC DFPT electron–phonon coupling with its ground state, Boltzmann resistivity and Eliashberg equations (8 atoms, 243 k-points, 9-point q-mesh, 4,608-point fine k- and q-mesh): 41 min on 60 vCPUs (AMD EPYC).", "Together these used 41 vCPU-hours."]}}